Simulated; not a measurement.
{"formula": "KCaAsO4", "space_group": "Cmcm", "property": "elastic stiffness", "method": {"name": "r²SCAN, from the stresses under strains of about 1% with the atoms relaxed, at 0 K", "program": "dft", "known_error": "In our tests of r²SCAN on semiconductors and insulators without moments, the bulk modulus was typically 6% from the measured one (167 crystals), and the shear modulus 4%, mostly too high (57)."}, "notes": ["The constants are the independent ones, in Voigt's notation, with x along a and y in the plane of a and b.", "The first three moduli are a polycrystal's, as Hill's means of Reuss's and Voigt's bounds, and they give the sound speeds and the Debye temperature. The hydrostatic bulk modulus is a single crystal's, in the limit of zero pressure. The minimum conductivity is Cahill's estimate of what vibrations alone would carry in the same solid fully disordered, at high temperature, and isn't the crystal's.", "An elastically stable crystal can still have unstable vibrations.", "The remaining notes are on the crystal's structure and ground state.", "The gap in r²SCAN is typically 20 to 30% too narrow, by our tests."], "caution": "The crystal's structure or ground state is in some doubt; see the notes after the results.", "structure": {"cell": {"a": 5.773, "b": 9.569, "c": 7.594}, "sites": [["K", "4c", 0, 0.3158, 0.25], ["Ca", "4a", 0, 0, 0], ["As", "4c", 0, 0.6638, 0.25], ["O", "8f", 0, 0.2313, 0.5734], ["O", "8g", 0.24, 0.5583, 0.25]], "relaxed_in": "r²SCAN", "starting_structure": "a calculated one from the Open Quantum Materials Database"}, "values": {"bulk_modulus_GPa": 72.3, "shear_modulus_GPa": 39.2, "young_modulus_GPa": 99.6, "poisson_ratio": 0.27, "elastically_stable": true, "elastic_constants_GPa": {"C11": 129, "C12": 33.5, "C13": 27.2, "C22": 156, "C23": 58.7, "C33": 135, "C44": 39.6, "C55": 26.5, "C66": 36.0}, "density_g_per_cm3": 3.45, "hydrostatic_bulk_modulus_GPa": 71.5, "bulk_modulus_bounds_GPa": [71.5, 73.2], "shear_modulus_bounds_GPa": [37.9, 40.5], "universal_anisotropy_index": 0.36, "bulk_over_shear_modulus": 1.85, "young_moduli_along_x_y_z_GPa": [120, 126, 112], "linear_compressibilities_along_x_y_z_per_TPa": [5.88, 3.37, 4.74], "longitudinal_sound_speed_km_per_s": 6.01, "transverse_sound_speed_km_per_s": 3.37, "mean_sound_speed_km_per_s": 3.75, "debye_temperature_K": 453, "minimum_lattice_thermal_conductivity_W_per_m_K": 1.2}, "ground_state": {"method": "r²SCAN", "program": "dft", "energy_above_hull_meV_per_atom": 8, "magnetic_order": "none"}, "notes_on_the_results": {"notes": ["The remaining notes are on the crystal's structure and ground state.", "The crystal lies 8 meV per atom above another structure of this formula, one built by analogy with a form of NaCaAsO₄, in space group Pnma."]}, "run_times": {"this_property": ["r²SCAN relaxation in a fixed cell for the elastic constants, 7 runs (14 atoms, 96 k-points): from 9 s (2 steps) to 66 s (4 steps) on 4 vCPUs, summing to 3.9 min."]}}